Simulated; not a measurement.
{"formula": "NaMnS2", "space_group": "Pmn2_1", "property": "magnetic ordering temperature, exchange couplings and magnons", "method": {"name": "r²SCAN linear response, with a classical Monte Carlo", "program": "The DFT code and UppASD 6.0.2", "known_error": "On insulators it came within a fifth of the measured ordering temperature for 10 of 16 in our first test, but within a quarter for only 3 of 11 in a second, where it gave 0.5 to 5 times the measured one."}, "notes": ["The spins are turned slightly, with all the electrons free to relax, and the energy is mapped on E = −Σ J e·e over pairs of unit vectors, so a positive J favours parallel spins.", "The response is on a k-mesh of 90 points, with 172 empty bands and a smearing of 0.05 eV.", "The Curie–Weiss temperature is much rougher than an ordering temperature, and can have the wrong sign where couplings compete.", "A coupling's neighbours are the number of such pairs that an atom of its first site has, on average.", "With the same couplings, quantum spins S would have mean-field and Curie–Weiss temperatures (S + 1)/S times as large as these classical ones.", "For Cr, Mn, Fe and Ni, r²SCAN's couplings are about 1.1 to 1.7 times too strong (judging by Alaei et al., arXiv:2504.15764). Classical spins order too low, which partly hides that in the temperature.", "The remaining notes are on the crystal's structure and ground state.", "r²SCAN can choose the wrong magnetic order, or give one to a crystal that really has none."], "caution": "Some of these results are doubtful; see the notes after them.", "values": {"neel_temperature_K": 79, "mean_field_temperature_K": 190, "curie_weiss_temperature_K": -346, "model_keeps_the_order": true, "magnon_bandwidth_meV": null, "mean_spins_with_what_they_induce_μB": {"Mn": 3.88}, "chief_couplings": [{"pair": "Mn–Mn", "distance_Å": 3.44, "neighbours": 2, "spins": "opposed", "J_meV": -15.0}, {"pair": "Mn–Mn", "distance_Å": 3.84, "neighbours": 4, "spins": "half opposed", "J_meV": -7.0}, {"pair": "Mn–Mn", "distance_Å": 5.77, "neighbours": 2, "spins": "opposed", "J_meV": -13.0}, {"pair": "Mn–Mn", "distance_Å": 6.2, "neighbours": 4, "spins": "half opposed", "J_meV": 0.42}, {"pair": "Mn–Mn", "distance_Å": 6.72, "neighbours": 2, "spins": "parallel", "J_meV": -1.0}, {"pair": "Mn–Mn", "distance_Å": 6.72, "neighbours": 2, "spins": "parallel", "J_meV": -0.6}, {"pair": "Mn–Mn", "distance_Å": 6.88, "neighbours": 2, "spins": "parallel", "J_meV": -2.1}, {"pair": "Mn–Mn", "distance_Å": 8.28, "neighbours": 4, "spins": "half opposed", "J_meV": 0.24}]}, "structure": {"cell": {"a": 3.44, "b": 7.659, "c": 5.774}, "sites": [["Na", "2a", 0, 0.1265, 0], ["Mn", "2a", 0, 0.6213, 0.0092], ["S", "2a", 0, 0.1698, 0.4937], ["S", "2a", 0, 0.5841, 0.4512]], "relaxed_in": "r²SCAN", "starting_structure": "a guess, made by putting other elements into another crystal's structure, and relaxing or resizing it with learned potentials"}, "ground_state": {"method": "r²SCAN", "program": "dft", "energy_above_hull_meV_per_atom": 0, "magnetic_order": "antiferromagnetic"}, "notes_on_the_results": {"notes": ["In this calculation it is an insulator.", "All of one atom's couplings add up to: Mn +50.7 meV. In such a sum each counts as positive where it favours this order. The model fades them out between 7 and 14 Å, and each sum is of the faded ones, though the chief couplings are given whole. Pairs that the crystal's symmetry relates have different couplings in this order, which no Heisenberg model on a rigid lattice would give. The couplings are therefore averaged, and then add up to: Mn +48.7 meV. In the model, parallel spins lie 69 meV per spin above this order, with the structure held.", "Cooled in UppASD, the model ends in another collinear order, 0.25 meV per spin below this order. That gain is only 1.0% of the cooled state's energy. In that state the Mn–Mn pairs at 8.28 Å that are opposed in this order have a mean cosine of +0.99, and the Mn–Mn pairs at 8.28 Å that are parallel in this order have a mean cosine of −0.99. It differs only in how its layers are stacked, so it counts as the same. That is for the averaged couplings. With those that were calculated, a small turn lowers this order's energy.", "In one direction its order has next to no stiffness, since its layers or chains are hardly coupled or since couplings cancel, and a lone layer or chain of such spins never quite orders. So the Monte Carlo's figure is only an estimate: the temperature at which the order spreads across the finite sample that was simulated, or across one of its layers. Whether and where the real crystal orders would depend on its anisotropy and on quantum fluctuations, which are left out. Couplings that oppose this order cancel 33% of those that favour it. The Monte Carlo's figure is sensitive to errors in that share.", "Since this order isn't stable in the model, it has no magnons.", "The remaining notes are on the crystal's structure and ground state.", "Without a U, the gap in r²SCAN of a compound with moments on an open d shell can be several times too narrow."]}, "run_times": {"this_property": ["r²SCAN single point (16 atoms, 48 k-points, spin-polarised, light settings): 14 s on 4 vCPUs (Intel Xeon).", "r²SCAN single point with exchange couplings (16 atoms, 90 k-points, spin-polarised): 10 min on 16 vCPUs (Intel Xeon).", "UppASD, classical Heisenberg Monte Carlo temperature scan with the model's ground state (4 spins and 300 couplings per cell, supercells of some thousands of spins): 39 s on 16 vCPUs (Intel Xeon).", "Together these used 2.8 vCPU-hours."]}}